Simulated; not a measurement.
{"formula": "Rb3Nb2AsSe11", "space_group": "Cc", "property": "relaxed structure and ground state", "method": {"name": "PBE0", "program": "dft", "in_general": "The crystal is relaxed with density functional theory in a plane-wave PAW code, using PBE0, a hybrid functional with a quarter of exact exchange, with spin. DFT starts from a learned potential's guess (PET-MAD or PET-OMat) where that lies near the starting structure, and from the starting structure too where the guess goes far. A few collinear magnetic orders are tried wherever a moment survives, and the relaxation keeps the starting symmetry unless such an order lowers it. All this is at 0 K, for perfectly ordered crystals, without zero-point energy, spin–orbit coupling, a Hubbard U or long-range dispersion forces. Here r²SCAN relaxes each crystal first and searches its magnetic orders. PBE0 then relaxes it again on a coarser k-mesh, and its energy is corrected to the usual mesh by the change that r²SCAN shows between the two. In HSE06, where we tested it, that leaves an error of about 2 meV per atom in an insulator, and up to 20 in a metal. Where both functionals give a crystal no moments and a gap of over 0.15 eV, and r²SCAN shows that the coarser mesh displaces its structure, that is corrected in the same way.", "caveats": ["Here k is in the reciprocal axes of the conventional cell. PBE0 is meant for wide gaps. In our tests, those that it put under 5 eV were 0.5 eV too wide on average, though ZnO's and AgCl's were a little too narrow."]}, "values": {"volume_Å3_per_atom": 31.27, "density_g_per_cm3": 4.33, "formation_energy_eV_per_atom": -0.851, "band_gap_eV": 2.7, "least_direct_gap_eV": 2.78, "magnetic_order": "none"}, "structure": {"cell": {"a": 15.29, "b": 13.795, "c": 10.194, "beta": 98.5}, "sites": [["Rb", "4a", 0, 0.0681, 0], ["Rb", "4a", 0.1141, 0.418, 0.7566], ["Rb", "4a", 0.2517, 0.0735, 0.663], ["Nb", "4a", 0.2001, 0.2286, 0.2729], ["Nb", "4a", 0.386, 0.2962, 0.0909], ["As", "4a", 0.4657, 0.1605, 0.8277], ["Se", "4a", 0.0322, 0.1654, 0.6748], ["Se", "4a", 0.094, 0.3032, 0.0794], ["Se", "4a", 0.1174, 0.3408, 0.4254], ["Se", "4a", 0.1349, 0.0836, 0.3288], ["Se", "4a", 0.2095, 0.2064, 0.0207], ["Se", "4a", 0.2994, 0.4538, 0.0255], ["Se", "4a", 0.3034, 0.4015, 0.2438], ["Se", "4a", 0.3242, 0.2559, 0.4741], ["Se", "4a", 0.3671, 0.1708, 0.2946], ["Se", "4a", 0.4005, 0.3156, 0.8388], ["Se", "4a", 0.4011, 0.1095, 0.0195]], "relaxed_in": "PBE0", "starting_structure": "a measured one from the Crystallography Open Database", "before_relaxation": {"space_group": "Cc", "cell": {"a": 15.111, "b": 13.242, "c": 10.041, "beta": 99.77}, "sites": [["Rb", "4a", 0, 0.0679, 0], ["Rb", "4a", 0.1149, 0.4234, 0.7541], ["Rb", "4a", 0.2502, 0.0785, 0.6734], ["Nb", "4a", 0.2013, 0.2259, 0.2726], ["Nb", "4a", 0.3851, 0.2929, 0.0881], ["As", "4a", 0.4683, 0.157, 0.822], ["Se", "4a", 0.0344, 0.1689, 0.6731], ["Se", "4a", 0.0906, 0.3072, 0.0764], ["Se", "4a", 0.1208, 0.3407, 0.4305], ["Se", "4a", 0.131, 0.0796, 0.3308], ["Se", "4a", 0.2054, 0.2043, 0.0143], ["Se", "4a", 0.2986, 0.4602, 0.025], ["Se", "4a", 0.3064, 0.4039, 0.2467], ["Se", "4a", 0.3319, 0.2492, 0.4788], ["Se", "4a", 0.3697, 0.1599, 0.2932], ["Se", "4a", 0.3976, 0.3171, 0.8299], ["Se", "4a", 0.4001, 0.0993, 0.0108]]}}, "measured": ["Measured at an unlisted temperature: a = 15.111 Å, b = 13.242 Å, c = 10.041 Å and β = 99.77° (Do and Kanatzidis, Journal of Alloys and Compounds 381, 41, 2004; COD 1536471). The relaxed volume is 7.4% larger. In the measured cell, the relaxed fractional coordinates put every atom within 0.16 Å of its measured place. One Rb atom's nearest As in the measured crystal lies at 3.93 Å, and in the relaxed one those two lie 4.17 Å apart. Either the calculation or the measurement may be at fault, since published coordinates are often much less sure than the cell."], "notes_on_the_results": {"notes": ["Relaxed Rb₃Nb₂AsSe₁₁: space group Cc, 34 atoms in the primitive cell, 31.27 Å³ per atom, 4.33 g/cm³", "Neighbours: Rb1 has 11 Se at 3.49 to 4.29 Å and 2 Nb at 4.30 and 4.41 Å [1 more Se at 4.50 Å]. Rb2 has 11 Se at 3.55 to 4.32 Å and 1 As at 4.17 Å [1 more Se at 4.56 Å]. Rb3 has 10 Se at 3.41 to 4.28 Å and 1 As at 3.65 Å [2 more Se at 4.58 to 4.71 Å]. Nb1 has 7 Se at 2.34 to 2.90 Å [distorted NbSe₇ pentagonal bipyramid]. Nb2 has 7 Se at 2.33 to 2.96 Å [distorted NbSe₇ pentagonal bipyramid]. As has 3 Se (1 at 2.37, 1 at 2.39 and 1 at 2.42 Å) and 2 Rb at 3.65 and 4.17 Å. Se1 and Se4 have 1 Nb at 2.33 to 2.34 Å and 4 Rb at 3.41 to 3.75 Å. Se2 has 1 Se at 2.36 Å, 1 Nb at 2.58 Å (Se–Se–Nb 64°) and 3 Rb (1 at 3.59, 1 at 3.71 and 1 at 4.24 Å). Se3 has 1 As at 2.39 Å, 1 Nb at 2.64 Å (As–Se–Nb 106°) and 2 Rb at 3.55 and 3.74 Å. Se5 has 1 Se at 2.36 Å, 2 Nb at 2.61 and 2.96 Å and 4 Rb at 3.71 to 4.22 Å. Se6 and Se8 have 1 Se at 2.33 to 2.35 Å, 1 Nb at 2.58 to 2.61 Å (Se–Se–Nb 63 to 64°) and 2 Rb at 3.45 to 3.67 Å. Se7 and Se9 have 1 Se at 2.33 to 2.35 Å, 2 Nb at 2.59 to 2.90 Å and 2 Rb at 3.70 to 4.04 Å. Se10 and Se11 have 1 As at 2.37 to 2.42 Å, 1 Nb at 2.63 to 2.70 Å (As–Se–Nb 90 to 93°) and 3 Rb at 3.78 to 4.29 Å. The shortest Nb–Nb distance is 3.74 Å.", "Formation energy: −0.851 eV per atom, from bcc Rb (space group Im-3m), bcc Nb (space group Im-3m), grey As (space group R-3m) and trigonal Se (space group P3_121).", "Magnetism: no moments.", "r²SCAN had relaxed the crystal to 30.54 Å³ per atom.", "Band gap (PBE0): 2.70 eV, indirect, from Γ to a point near k = (0.89, 0, −0.56). The least direct gap is 2.78 eV, at a point near k = (0.75, 0, 0.42). On this structure r²SCAN's gap is 1.51 eV, and its least direct gap is 1.58 eV. Here k is in the reciprocal axes of the conventional cell. PBE0 is meant for wide gaps. In our tests, those that it put under 5 eV were 0.5 eV too wide on average, though ZnO's and AgCl's were a little too narrow."]}, "run_times": {"this_calculation": ["The learned potential PET-MAD, first guess at the structure, which DFT may not use (34 atoms): 11 s on 4 vCPUs (AMD EPYC).", "r²SCAN single point, 3 runs (34 atoms): from 24 s (12 k-points, spin-polarised) to 87 s (48 k-points) on 16 vCPUs, summing to 2.4 min.", "r²SCAN single point (34 atoms, 9 k-points): 48 s on 4 vCPUs (AMD EPYC).", "r²SCAN relaxation (34 atoms, 12 k-points, 8 steps): 42 s on 16 vCPUs (AMD EPYC).", "PBE0 relaxation (34 atoms, 9 k-points, 10 steps): 3.4 min on 32 vCPUs (AMD EPYC).", "r²SCAN single point with band energies, 3 runs (34 atoms, 12 k-points): from 48 s (bands at 21 k-points) to 1.8 min (bands at 49 k-points) on 16 vCPUs, summing to 3.6 min.", "PBE0 single point with band energies (34 atoms, 9 k-points, bands at 2 k-points): 2.4 min on 32 vCPUs (Intel Xeon).", "Together these used 4.9 vCPU-hours."]}}